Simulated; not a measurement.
{"formula": "La8As3P3N", "space_group": "R-3m", "property": "magnetic ground state among collinear orders", "method": {"name": "r²SCAN+rVV10", "program": "dft", "known_error": "On metals with no moment on V to Ni or in an f shell in our tests, it told rightly whether a magnet has a net moment or is an antiferromagnet in 4 of 7, gave moments to 7 of 18 that have no magnetic order, and made weak magnets' moments several times too large. Its competing phases and elements may have used any of our builds. Put on one zero, their energies agreed within 0.13 meV per atom in nine of ten, but about one magnetic run in fifty ended in another state."}, "notes": ["The moments are spins alone, and a site's is that within a sphere whose radius is about 0.4 of its atom's shortest bond.", "A label such as La2 counts that element's sites, in the structure's order.", "The polarisation is averaged over about 0.1 eV.", "r²SCAN+rVV10 can give a metal moments that are too large, or that the real one lacks, and can choose the wrong order."], "caution": "Some of these results are doubtful; see the notes after them.", "values": {"magnetic_order": "ferromagnetic", "kind_of_order_is_decided_in_this_method": false, "net_moment_μB_per_formula_unit": 1.3, "magnetisation_T": 0.035, "site_moments_μB": {"La2": 0.04}, "spin_polarisation_at_fermi_level_percent": 11, "list_of_orders": [{"order": "parallel spins", "energy_meV_per_magnetic_atom": 0}, {"order": "no moments", "energy_meV_per_magnetic_atom": 39}]}, "structure": {"cell": {"a": 8.471, "c": 20.937}, "sites": [["La", "6c", 0, 0, 0.2519], ["La", "18h", 0.1537, 0.8463, 0.0748], ["As", "9d", 0.5, 0, 0.5], ["P", "9e", 0.5, 0, 0], ["N", "3a", 0, 0, 0]], "relaxed_in": "r²SCAN+rVV10", "starting_structure": "a calculated one from the Alexandria database"}, "ground_state": {"method": "r²SCAN+rVV10", "program": "dft", "energy_above_hull_meV_per_atom": 70}, "notes_on_the_results": {"notes": ["By their coarse meshes of k-points, the list's energies can be several meV off.", "The magnetic order is undecided, since a rougher run with opposed spins, which are slight within the atomic spheres, ended near or below parallel spins and wasn't followed up. The values are for the lowest of the other states. The pairs that N bridges at over 140° are La–N–La at 5.49 Å (180°).", "No state is clearly lower than this one, of those found from seven collinear starts. The list's distances and energies, per magnetic atom, are from rougher runs with fewer k-points, on the structure relaxed from parallel spins. With the full k-points, and relaxed only where that promised a gain, the best other state lies 40 meV per magnetic atom higher. Most of the moment lies outside the spheres of the atoms that count as magnetic, so these energies aren't couplings between those atoms' spins. One rougher run, whose opposed spins are slight within the atomic spheres, ended 0.7 meV per magnetic atom above parallel spins, and isn't counted among the other states. So parallel spins may lead by less or not at all. The atoms that count as magnetic here are 3/4 of the La."]}}